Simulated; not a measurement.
{"formula": "RhSbO4", "space_group": "I4_1md", "property": "elastic stiffness", "method": {"name": "r²SCAN, from the stresses under small strains with the atoms relaxed, at 0 K", "program": "dft", "known_error": "In our tests of r²SCAN on semiconductors and insulators without moments, the bulk modulus was typically 6% from the measured one (167 crystals), and the shear modulus 4%, mostly too high (57)."}, "notes": ["The values leave out spin–orbit coupling."], "caution": "Some of these results are doubtful; see the notes after them.", "structure": {"cell": {"a": 6.553, "c": 6.245}, "sites": [["Rh", "4a", 0, 0, 0], ["Sb", "4a", 0, 0, 0.4926], ["O", "8b", 0, 0.192, 0.7406], ["O", "8b", 0, 0.1924, 0.2511]], "relaxed_in": "r²SCAN", "starting_structure": "a calculated one from the Materials Project"}, "values": {"bulk_modulus_GPa": null, "shear_modulus_GPa": null, "young_modulus_GPa": null, "poisson_ratio": null, "elastically_stable": null, "elastic_constants_GPa": null, "density_g_per_cm3": 7.15}, "ground_state": {"method": "r²SCAN", "program": "dft", "energy_above_hull_meV_per_atom": 0, "magnetic_order": "none"}, "notes_on_the_results": {"notes": ["Two cells with opposite strains lie on average 0.05 meV per atom lower than they would if their stress were linear in the strain, so the stresses give no reliable elastic constants. That happens where the structure is a shallow saddle at 0 K, so that a small strain of either sign tips its atoms off their places.", "A linear fit to the stresses all the same gives, in GPa, C₁₁ = 469, C₁₂ = 15.1, C₁₃ = 138, C₃₃ = 492, C₄₄ = 106, C₆₆ = 1.6 (atoms relaxed under strains of about 1%, x along a and y in the plane of a and b). Hill's mean of those gives a bulk modulus of 221 GPa and a shear modulus of 63.2 GPa. These numbers may be far off, and don't count as results.", "The remaining notes are on the crystal's structure and ground state.", "An estimate puts this formula's other structure higher. It rests on a stored DFT result in the DFT code's r²SCAN+D4, shifted by a fit to the scale of the DFT code's r²SCAN. Only the shift depends on a structure that a learned potential relaxed.", "In our tests on compounds of Rh, Ir, Pd, Pt or Au with oxygen or a halogen, so narrow a gap in r²SCAN was typically 45 to 65% narrower than HSE06's, which may itself be too wide."]}, "run_times": {"this_property": ["r²SCAN relaxation in a fixed cell for the elastic constants, 5 runs (12 atoms, 8×8×8 k-mesh): from 11 s (1 step) to 42 s (5 steps) on 16 vCPUs (AMD EPYC), summing to 2.7 min.", "r²SCAN single point for the elastic constants (12 atoms, 8×8×8 k-mesh): 17 s on 4 vCPUs (AMD EPYC).", "Together these used 44 vCPU-minutes."]}}